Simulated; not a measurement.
{"formula": "GeOSe", "space_group": "Cc", "property": "relaxed structure and formation energy", "method": {"name": "r²SCAN", "program": "dft", "known_error": "On oxides and halides in our tests, it missed measured formation enthalpies by 0.07 eV per atom and volumes by 1% on average. Its competing phases and elements may have used any of our builds. Put on one zero, their energies agreed within 0.13 meV per atom in nine of ten, but about one magnetic run in fifty ended in another state."}, "notes": ["A learned potential took the relaxation's first steps, and DFT finished it. No distortion of lower symmetry was looked for, except any that an order of spins or orbitals brings, so the crystal may be unstable against one.", "The hull is built from a list of measured and predicted phases of these elements, in the same method. Most of those were relaxed by a learned potential and then loosely by DFT, which in a few left the potential's cell as it was.", "The gap in r²SCAN is typically 20 to 30% too narrow, by our tests."], "values": {"formation_energy_eV_per_atom": -0.946, "energy_above_hull_meV_per_atom": 122, "cohesive_energy_eV_per_atom": 4.03, "band_gap_eV": 2.15, "gap_is_direct": false, "least_direct_gap_eV": 2.74, "density_g_per_cm3": 4.15, "volume_Å3_per_atom": 22.37, "magnetic_order": "none", "dimensions_of_bonding": 3, "is_polar": true, "nearest_neighbours_Å": {"Ge–O": 1.76, "Ge–Se": 2.34}, "neighbours": {"Ge": "2 O at 1.76 and 1.78 Å (102° apart) and 2 Se at 2.34 and 2.38 Å [GeO₂Se₂ tetrahedron, angles 100 to 120°]", "O": "2 Ge at 1.76 and 1.78 Å (129° apart)", "Se": "2 Ge at 2.34 and 2.38 Å (110° apart)"}, "shortest_distances_of_other_pairs_Å": {"Ge–Ge": 3.2}, "lowest_mixture_of_other_formulas": [{"formula": "GeO2", "space_group": "P4_2/mnm", "share_of_atoms": 0.5, "formation_energy_eV_per_atom": -1.818, "structure_is_from": "the Materials Project"}, {"formula": "GeSe2", "space_group": "P2_1/c", "share_of_atoms": 0.5, "formation_energy_eV_per_atom": -0.317, "structure_is_from": "the Materials Project"}], "energy_above_that_mixture_meV_per_atom": 122}, "structure": {"cell": {"a": 7.622, "b": 8.489, "c": 5.166, "beta": 126.58}, "sites": [["Ge", "4a", 0, 0.1114, 0], ["O", "4a", 0.0759, 0.0572, 0.7496], ["Se", "4a", 0.1181, 0.3605, 0.2353]], "relaxed_in": "r²SCAN", "before_relaxation": {"source": "a calculated one from the Alexandria database", "space_group": "Cc", "cell": {"a": 7.793, "b": 8.51, "c": 5.263, "beta": 126.53}, "sites": [["Ge", "4a", 0, 0.1115, 0], ["O", "4a", 0.077, 0.0578, 0.7524], ["Se", "4a", 0.1212, 0.3628, 0.2372]]}}, "notes_on_the_results": {"notes": ["Through its 2 O and 2 Se, Ge shares corners with 4 Ge (Ge–O/Se–Ge 110 to 129°).", "The formation energy is relative to diamond Ge, O₂ molecules and trigonal Se.", "Another structure of this formula, one from Alexandria in space group P2_1/c, whose strongest bonds, judged by their lengths, form layers, lies 48 meV per atom below the crystal. That structure has a formation energy of −0.994 eV per atom and 23.1 Å³ per atom, and is listed with 12 atoms in its primitive cell. On its own mesh of k-points, that structure's gap is 2.5 eV in r²SCAN.", "No moments survive from a start with parallel spins.", "The band gap is indirect, from the zone-boundary point k = (0, 1, 0) to Γ. The least direct gap lies at a point near k = (0.23, 1, −0.01). Here k is in the reciprocal axes of the conventional cell."]}, "run_times": {"relaxation_and_ground_state": ["The learned potential PET-MAD, first guess at the structure, which DFT may not use (6 atoms): 16 s on 4 vCPUs (AMD EPYC).", "r²SCAN single point, 2 runs (6 atoms): 18 s (294 k-points) and 20 s (75 k-points, spin-polarised) on 4 vCPUs (AMD EPYC).", "r²SCAN relaxation (6 atoms, 75 k-points, 8 steps): 20 s on 4 vCPUs (AMD EPYC).", "r²SCAN single point with band energies, 4 runs (6 atoms, 75 k-points): from 5 s (bands at 39 k-points) to 27 s (bands at 145 k-points) on 4 vCPUs (AMD EPYC), summing to 42 s.", "Together these used 7.7 vCPU-minutes."]}}